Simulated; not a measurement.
{"formula": "Al2SbP", "space_group": "P-4m2", "property": "lattice thermal conductivity", "of": {"temperature_K": 300}, "method": {"name": "the phonons' Boltzmann equation with three-phonon, four-phonon and isotope scattering, and wave-like tunnelling between branches, on forces from r²SCAN+rVV10", "program": "The DFT code, phono3py 4.13 and FourPhonon 1.3, with our own scripts for the force constants", "known_error": "In our test of r²SCAN near 300 K on 44 crystals that are bonded in three dimensions, it lay typically 13% above single crystals' measured values and 50% above polycrystals', and one in ten was off by a factor of 2."}, "notes": ["Sb and P are ordered here on sites with like surroundings, over which a real sample may mix them at random. The conductivity is the ordered model's. Scattering by disorder is left out, so the disordered alloy's may be several times lower, above all where it mixes unlike masses.", "The conductivity is a mean over directions, for the perfect lattice as it is at 0 K, whether or not that survives to this temperature.", "The force constants were fitted to the forces in 128 randomly displaced supercells, with Born charges found by perturbation theory with r²SCAN.", "The strongest bonds set the cubic forces' share, which says little of a loosely held atom.", "The carriers' medians are weighted by the heat that each mode carries, and that of the free path needn't be the product of the other two. These medians follow whichever modes still carry the heat, so more scattering can raise them.", "Branches are counted from the lowest at each wavevector.", "The phonons' mesh has 3,757 wavevectors, and a listed mode's share of the heat is that of all its equivalent wavevectors together. The modes nearest Γ also stand for the longer waves that the mesh misses, so their shares, and those of the lowest frequencies, depend on the mesh.", "The grains' walls are taken to scatter every phonon. The values by axis within one grain include tunnelling.", "Wavevectors q are in the reciprocal axes of the conventional cell.", "The values leave out spin–orbit coupling.", "The remaining notes are on the crystal's structure and ground state.", "Without spin–orbit coupling, a narrow gap in r²SCAN+rVV10 of a compound of Sb, Te, Hg or Tl can be too wide as well as too narrow.", "With spin–orbit coupling a gap in r²SCAN+rVV10 is usually too narrow, so it needn't be nearer the real one than the gap without."], "structure": {"cell": {"a": 4.101, "c": 5.823}, "sites": [["Al", "2g", 0, 0.5, 0.2778], ["Sb", "1a", 0, 0, 0], ["P", "1c", 0.5, 0.5, 0.5]], "relaxed_in": "r²SCAN+rVV10", "starting_structure": "a calculated one from the Alexandria database"}, "values": {"conductivity_W_per_m_K": 44, "conductivity_by_axis_W_per_m_K": {"a": 49, "b": 49, "c": 33}, "isotopically_pure_conductivity_W_per_m_K": 45, "conductivity_in_100_nm_grains_W_per_m_K": 15, "conductivity_by_axis_within_one_100_nm_grain_W_per_m_K": {"a": 18, "b": 18, "c": 9.8}, "frequency_below_which_heat_is_carried_in_100_nm_grains_cm-1": {"50%": 85, "90%": 193}, "percent_of_heat_by_the_lowest_three_branches_in_100_nm_grains": 66, "lattice_thermal_diffusivity_mm2_per_s": 29, "isochoric_heat_capacity_MJ_per_m3_K": 1.48, "heat_carriers": {"median_free_path_nm": 270, "median_speed_km_per_s": 2.8, "median_lifetime_ps": 99, "percent_of_heat_capacity_that_carries_half_the_heat": 2.2}, "frequency_below_which_heat_is_carried_cm-1": {"50%": 63, "90%": 129}, "percent_of_heat_by_frequency_cm-1": {"0 to 20": 5, "20 to 40": 20, "40 to 60": 21, "60 to 80": 26, "80 to 100": 11, "100 to 120": 4, "120 to 140": 4, "140 to 160": 3, "160 to 180": 2, "over 180": 5}, "percent_of_heat_by_branch": {"1": 33, "2": 31, "3": 20, "4": 7, "5": 6, "6": 1, "7 to 12": 2}, "modes_that_carry_the_most_heat": [{"branch": 3, "at": "q = (1/17, 0, 0)", "equivalent_wavevectors": 4, "frequency_cm-1": 29, "speed_km_per_s": 5.9, "lifetime_ps": 290, "percent_of_heat": 2.0}, {"branch": 3, "at": "q = (1/17, 0, 1/13)", "equivalent_wavevectors": 8, "frequency_cm-1": 41, "speed_km_per_s": 6.0, "lifetime_ps": 160, "percent_of_heat": 2.0}, {"branch": 3, "at": "q = (0, 0, 1/13)", "equivalent_wavevectors": 2, "frequency_cm-1": 24, "speed_km_per_s": 5.4, "lifetime_ps": 650, "percent_of_heat": 1.7}, {"branch": 1, "at": "q = (1/17, 1/17, 1/13)", "equivalent_wavevectors": 8, "frequency_cm-1": 23, "speed_km_per_s": 3.1, "lifetime_ps": 540, "percent_of_heat": 1.6}, {"branch": 1, "at": "q = (1/17, 0, 1/13)", "equivalent_wavevectors": 8, "frequency_cm-1": 19, "speed_km_per_s": 2.9, "lifetime_ps": 580, "percent_of_heat": 1.6}, {"branch": 2, "at": "q = (1/17, 0, 1/13)", "equivalent_wavevectors": 8, "frequency_cm-1": 20, "speed_km_per_s": 3.1, "lifetime_ps": 460, "percent_of_heat": 1.5}, {"branch": 1, "at": "q = (1/17, 0, 0)", "equivalent_wavevectors": 4, "frequency_cm-1": 13, "speed_km_per_s": 2.6, "lifetime_ps": 1000, "percent_of_heat": 1.5}, {"branch": 3, "at": "q = (2/17, 1/17, 1/13)", "equivalent_wavevectors": 16, "frequency_cm-1": 65, "speed_km_per_s": 4.9, "lifetime_ps": 110, "percent_of_heat": 1.3}], "heat_capacity_weighted_anharmonic_linewidth_percent_of_frequency": 0.37, "cubic_forces_at_classical_thermal_displacements_percent_of_harmonic": 17, "four_phonon_percent_of_heat_carrying_phonons_scattering": 12, "tunnelling_percent_of_conductivity": 0}, "ground_state": {"method": "r²SCAN+rVV10", "program": "dft", "energy_above_hull_meV_per_atom": 75, "magnetic_order": "none"}, "notes_on_the_results": {"notes": ["The conductivity would be 16% higher without four-phonon scattering, and 4% lower in the relaxation-time approximation.", "Our own correction for the longest sound waves, which phono3py's mesh samples poorly, gives 7% of the conductivity.", "By the fitted force constants, the lowest optical mode at Γ is 104 cm⁻¹, moving the atoms mostly perpendicular to c, with 42% of its kinetic energy on Al, 34% on P and 25% on Sb; and the lowest mode of the waves that double the cell, at R, is 54 cm⁻¹, moving the atoms mostly perpendicular to c, with 85% of its kinetic energy on Sb and 15% on Al. A mode can be low because its atoms are heavy, so these shares needn't show which atom is held most loosely.", "A separate calculation of its harmonic spectrum, by frozen waves, found no imaginary mode at its own wavevectors."]}, "run_times": {"this_property": ["Drawing of randomly displaced supercells: 1 s on 4 vCPUs (AMD EPYC).", "r²SCAN+rVV10 single point, 44 runs: from 5 s (32 atoms, 2×2×2 k-mesh) to 15 s (32 atoms, 3×3×3 k-mesh) on 16 vCPUs, summing to 5.5 min.", "r²SCAN+rVV10 single point, 88 runs: from 6 s (16 atoms, 2×2×2 k-mesh) to 13 s (28 atoms, 9 k-points) on 4 vCPUs (AMD EPYC), summing to 15 min.", "r²SCAN DFPT permittivity and Born charges with their ground state (4 atoms, 216 k-points, 1,000-point k-mesh for the density and further k-points of its own for the field's response): 81 s on 4 vCPUs (AMD EPYC).", "phono3py and FourPhonon, phonon Boltzmann transport with three-phonon scattering and randomly sampled four-phonon processes, after a fit of force constants to given forces (4 atoms, 3,757 three-phonon q-points): 3.3 min on 16 vCPUs (AMD EPYC).", "Together these used 3.4 vCPU-hours."]}}